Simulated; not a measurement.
{"formula": "Sr2Au5Ga3", "space_group": "Ibam", "property": "orbital make-up of the electronic states", "method": {"name": "r²SCAN, with Löwdin's projections of the states", "program": "our DFT code", "known_error": "In our tests on 61 crystals, our DFT code and VASP agreed within 0.05 eV on a centre and 1 point on a share nine times in ten, but another choice of orbitals often changes a share by 10 to 60% of itself, and typically moves a centre by 0.1 eV, or by 0.3 for an early metal's d and 0.7 for a metal's p."}, "notes": ["Our DFT code projects the states on free atoms' orbitals, made orthogonal by Löwdin's method, and our own script averages over energy, so counts and shares are approximate.", "A shell's centre is the mean energy of the middle 80% of its filled states, over all its element's atoms, and its marks are the means around their 10% and 90% points. Its count includes its share of the bonds, so a formally empty shell has one too.", "Energies are from the Fermi level, and states are counted down to −12 eV, or −17 for Ga 4s and Ga 4p. A shell may have gaps between its marks, so its centre is a mean and needn't be a level. Weight in a distant band can pull a mark far out, and the centre too.", "Densities of states are of both spins, and are converged to about 5%, except beside narrow peaks and in dips. Those at the Fermi level are averaged over about 0.1 eV, so beside a steep edge they take in its tail.", "The rest of the states lies in shells that aren't named, such as most elements' outer s, or in no orbital, as between the atoms. Most metals' empty p shells aren't projected on, so their neighbours' counts and shares take in part of that weight.", "The empty d shell of Sr is projected on for the shares, and not for the counts.", "The d shell of Sr is wide enough to take in part of the neighbours' states, so its weight at the Fermi level can be too high.", "These states are calculated without spin–orbit coupling, which would split Au 5d."], "values": {"filled_shells": {"Au 5d": {"electrons_per_atom": 9.7, "centre_eV": -4.88, "lower_mark_eV": -6.0, "upper_mark_eV": -3.4}, "Ga 4s": {"electrons_per_atom": 1.5, "centre_eV": -6.49, "lower_mark_eV": -9.0, "upper_mark_eV": -1.4}, "Ga 4p": {"electrons_per_atom": 2.6, "centre_eV": -3.2, "lower_mark_eV": -6.4, "upper_mark_eV": -0.4}}, "states_at_the_fermi_level_per_eV_per_atom": 0.38, "mean_states_per_eV_per_atom_in_ranges_from_the_fermi_level": {"−1.5 to 0 eV": 0.35, "−0.3 to 0 eV": 0.38, "0 to 0.3 eV": 0.42, "0 to 1.5 eV": 0.4}, "shares_at_the_fermi_level_percent": {"Ga 4p": 44, "Sr 4d": 21, "Au 5d": 11, "Ga 4s": 5, "the rest": 19}, "states_at_the_fermi_level_per_eV_per_atom_of_its_element": {"Sr 4d": 0.4, "Au 5d": 0.084, "Ga 4s": 0.067, "Ga 4p": 0.57}}, "structure": {"cell": {"a": 10.624, "b": 12.693, "c": 6.426}, "sites": [["Sr", "8j", 0.2345, 0.1338, 0], ["Au", "4a", 0, 0, 0.25], ["Au", "8g", 0, 0.2673, 0.25], ["Au", "8j", 0.1572, 0.3997, 0], ["Ga", "4b", 0.5, 0, 0.25], ["Ga", "8j", 0.1081, 0.8654, 0]], "relaxed_in": "r²SCAN", "starting_structure": "a calculated one from the Alexandria database"}, "ground_state": {"method": "r²SCAN", "program": "our DFT code", "energy_above_hull_meV_per_atom": 7, "magnetic_order": "none"}, "notes_on_the_results": {"notes": ["Within 1.5 eV of the Fermi level the density of states, per eV and atom and averaged over about 0.1 eV, is highest (0.45) at +0.30 eV. Within 1.5 eV of the Fermi level it is lowest (0.25) at the lower end of that range."]}, "run_times": {"this_property": ["Our DFT code, r²SCAN single point with density of states, 2 runs (20 atoms, 7×7×7 k-mesh, 12×12×12 k-mesh for the density of states): 3.2 to 4.3 min each on 16 vCPUs.", "Of these, the runs added for the analysis of the shells (methods run: r²SCAN) used 51 vCPU-minutes.", "Of these, the runs added for the analysis of the Fermi level (methods run: r²SCAN) used 70 vCPU-minutes.", "A calculation may also rest on runs that weren't added for it."]}}